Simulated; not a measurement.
{"formula": "ZnTa2O6", "space_group": "P4_2/mnm", "property": "point defect", "of": {"defect": "Ti on Ta's site"}, "method": {"name": "HSE06 supercell at one k-point, with the atoms held where r²SCAN left them after a search in PBEsol, and corrected for its size", "program": "VASP 6.6.1, with our DFT code for the band gap and the permittivities, and pydefect 0.10.1 for the correction", "known_error": "Only two deep acceptors' levels were checked, which were 0.06 and 0.13 eV deeper than measured."}, "notes": ["Charges from +1 to −2 were calculated, in a supercell of 72 atoms whose images lie 9.5 Å apart. There, at one mean-value k-point, away from Γ, VASP relaxed ten defect structures with PBEsol, and then, with r²SCAN, the best at each charge that the defect held. A relaxation stops, often at its first step in the second functional, once it is predicted to gain under 4 meV more in the first or 8 meV in the second, and that gain is counted. One that runs out of steps may have up to 50 meV left. The size correction (after Kumagai and Oba) uses a static permittivity of 38 to 40 by axis.", "Where Ti has a partly filled d or f shell, its levels are less sure, since its structures and spins are r²SCAN's, and a hybrid too can misplace such a shell.", "This Ti has no valence electron left to give once the defect's charge is −1, so at +1 the further holes are on the host's atoms, some of which may have formed a new bond. Only the nearest neighbours are listed, so longer bonds may be left out.", "In such a compound of Ta, HSE06's gap may be too wide as well as too narrow, and the levels' depths err with it.", "The remaining notes are on the crystal's structure and ground state.", "In a wide-gap oxide of Ti, V, Nb, Ta, Mo or W, the gap in r²SCAN is typically 0 to 15% below the measured edge of absorption, by our tests."], "caution": "Some of these results are doubtful; see the notes after them.", "structure": {"cell": {"a": 4.739, "c": 9.188}, "sites": [["Zn", "2a", 0, 0, 0], ["Ta", "4e", 0, 0, 0.332], ["O", "4f", 0.3109, 0.3109, 0], ["O", "8j", 0.2957, 0.2957, 0.323]], "relaxed_in": "r²SCAN", "starting_structure": "a calculated one from the Materials Cloud three-dimensional crystals database, as copied in the data set Massive Atomic Diversity"}, "values": {"host_band_gap_eV": 4.47, "stable_charges": [1, -1, -2], "transition_levels": [{"charges": "+1/-1", "above_valence_band_eV": 0.83, "below_conduction_band_eV": 3.64}, {"charges": "-1/-2", "above_valence_band_eV": 3.7, "below_conduction_band_eV": 0.77}]}, "ground_state": {"method": "r²SCAN", "program": "our DFT code", "energy_above_hull_meV_per_atom": 7, "magnetic_order": "none"}, "notes_on_the_results": {"notes": ["VASP then ran HSE06 on four of the defect's structures and on the perfect cell, with the atoms held. Those are the states that were stable in r²SCAN or might become so, and the hybrid hasn't tested any other charge. The valence-band top is the perfect cell's highest level, moved by r²SCAN's step from its k-point to the true top, and the gap of 4.5 eV is HSE06's by our DFT code. These values leave out spin–orbit coupling, which narrows the ground state's gap by 0.02 eV.", "As the Fermi level rises through the gap, the defect's charge goes from +1 to −1, then −2. (+1/−1) lies 0.83 eV above the valence-band top and 3.64 eV below the conduction-band bottom. It takes more than one electron at once (negative U), and there the charge 0 lies 0.29 eV higher. (−1/−2) lies 3.70 eV above the valence-band top and 0.77 eV below the conduction-band bottom.", "Counting from the valence-band top, the study from r²SCAN's energies, in the same gap, has (+1/−1) at 0.70 eV; (−1/−2) at 3.89 eV.", "At a charge of −1, it has 6 O at 1.94 to 1.99 Å, where Ta had 6 O at 1.99 Å. At a charge of −2, with one unpaired electron and 87% of the atoms' spin on one Ti, it has 6 O at 1.98 to 2.06 Å, where Ta had 6 O at 1.99 Å. At a charge of +1, it has 6 O at 1.84 to 2.09 Å, where Ta had 6 O at 1.99 Å, and lies 0.3 Å off the site, and one O atom has moved 0.9 Å off its site.", "At a charge of +1, HSE06 leaves a force of 0.9 eV/Å, net of any in the perfect cell, on an atom, so that state might gain up to some tenths of an eV by relaxing.", "The remaining notes are on the crystal's structure and ground state.", "The crystal lies 7 meV per atom above another structure of this formula, a measured one (COD 2002311) in space group Pbcn."]}, "run_times": {"this_property": ["Our DFT code, r²SCAN single point (18 atoms, 75 k-points): 10 s on 4 vCPUs (AMD EPYC).", "Our DFT code, HSE06 single point with band energies (18 atoms, 32 k-points, bands at 1 k-point): 25 s on 16 vCPUs (AMD EPYC).", "Our DFT code, r²SCAN single point with band energies (18 atoms, 108 k-points, bands at 4 k-points): 9 s on 4 vCPUs (AMD EPYC).", "Our DFT code, r²SCAN DFPT Γ-point phonons, permittivity and Born charges with their ground state (18 atoms, 75 k-points, further k-points of its own for the field's response): 22 s on 16 vCPUs (AMD EPYC).", "pydefect, finite-size charge corrections, 20 runs: 2 to 4 s each on 4 vCPUs, summing to 57 s.", "Its runs, timed or not, include those on the perfect crystal, and the semilocal search for the defect's structures."]}}